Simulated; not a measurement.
{"material": "amorphous Si₀.₆Hf₀.₄O₁.₄₅N₀.₃₆ on GaN", "family": "amorphous insulators on GaN and silicon carbide", "design": {"channel": "GaN", "host": "Si", "guest": "Hf", "share": 0.4, "nitrogen": 0.2}, "what": "one cell of amorphous Si₀.₆Hf₀.₄O₁.₄₅N₀.₃₆", "formula": "Hf16N14O59Si24", "method": "Quenched from the melt with the learned potential PET-MAD, which also gave the vibrations, and relaxed with its cell in r²SCAN (our DFT code). The gap with vibrations is from one snapshot, so its difference from the gap at rest is noisy. A gap is at Γ. It passes over one filled level for every 20 anions, and up to as many empty ones that are spread over fewer than ten atoms. The optical permittivity is from r²SCAN in VASP.", "check_against_measurements": {"summary": "Barriers for holes were compared with 18 photoemission values from three groups, mostly of simple oxides on GaN. A change of insulator within one group's values was 0.63 eV off, against 1.03 eV for predicting no change, but among the metal oxides alone it was hardly better than predicting no change. Barriers for electrons failed the same check (1.6 eV off, no better than no change), and oxynitrides, the interface's own dipole and the other properties are unchecked.", "properties": {"barrier for holes": {"bar": "missed, with an error in a change of 0.63 eV, where 0.5 was allowed and predicting no change gives 1.03", "least_change_taken_as_resolved": "0.65 eV"}}, "failed": {"barrier for electrons": "an error in a change of 1.63 eV, against a bar of 0.50 and 1.60 for predicting no change"}}, "known_limit": "Against 12 measured cases on GaN and SiC, ten of this method's conduction edges were within about 0.8 eV, as often high as low. MgO's was about 3 eV too low, and that of an oxide of Al and Ti 1.5 eV too high. So a change in the barrier for electrons between insulators was no better than predicting none.", "caveats": ["By our own rule, a cell is partly crystallised if its cations' strongest Bragg peak is over half a perfect crystal's. Glassy ones have 0.15 to 0.4 of it, and some lie between.", "The hybrid's gaps of these glasses can miss those of real films by about 2 eV either way. Silica's is 9.9 eV against a measured 8.9 (Afanas'ev and Stesmans, 2000), and MgO's barriers on GaN are 2.3 eV for holes and 0.1 for electrons, against a measured 1.2 and 2.8 (Supardan and colleagues, 2019)."], "quench_ps": 13.8, "partly_crystallised": false, "density_g_cm3": 4.964, "optical_permittivity_zz": 3.136, "gap_ev": {"r2scan": 4.239, "hse06": 5.211, "dielectric_dependent_pbe0": 6.585, "dielectric_dependent_pbe0_with_vibrations": 6.492}, "cations": {"Hf": {"anions_around": 5.938, "median_bond_angstrom": 2.134}, "Si": {"anions_around": 4.0, "median_bond_angstrom": 1.643}}, "largest_force_left_ev_angstrom": 0.036, "structure_from_learned_potential": {"lattice_angstrom": [[11.61, 0.0, 0.0], [0.0, 11.61, 0.0], [0.0, 0.0, 11.61]], "sites_fractional": [["Si", 0.2804, 0.9119, 0.9233], ["Hf", 0.4773, 0.774, 0.8186], ["Hf", 0.8235, 0.8028, 0.7206], ["Hf", 0.3514, 0.7392, 0.1495], ["Si", 0.8636, 0.1692, 0.8016], ["O", 0.8932, 0.3886, 0.2964], ["O", 0.9641, 0.7811, 0.0561], ["N", 0.6952, 0.2922, 0.4733], ["Si", 0.1427, 0.6117, 0.8267], ["O", 0.3121, 0.5005, 0.6692], ["O", 0.452, 0.4627, 0.9312], ["O", 0.5833, 0.103, 0.107], ["Hf", 0.9187, 0.4855, 0.6755], ["O", 0.107, 0.0552, 0.6493], ["O", 0.7353, 0.4306, 0.661], ["O", 0.8145, 0.2496, 0.9054], ["O", 0.0362, 0.6431, 0.905], ["O", 0.3543, 0.9996, 0.0047], ["O", 0.0047, 0.6191, 0.1816], ["Hf", 0.9217, 0.5911, 0.0212], ["O", 0.6317, 0.7417, 0.7198], ["Si", 0.4389, 0.4516, 0.6354], ["Hf", 0.8424, 0.237, 0.3828], ["Hf", 0.5233, 0.9655, 0.0418], ["O", 0.5826, 0.7244, 0.9351], ["O", 0.9812, 0.2344, 0.7616], ["Si", 0.1237, 0.1206, 0.3622], ["N", 0.6787, 0.8663, 0.0864], ["O", 0.4388, 0.3978, 0.5039], ["Hf", 0.5659, 0.3677, 0.3834], ["O", 0.7986, 0.8139, 0.891], ["Si", 0.3475, 0.4861, 0.1816], ["Si", 0.3882, 0.2672, 0.8005], ["O", 0.3273, 0.7514, 0.3203], ["O", 0.1217, 0.4215, 0.358], ["N", 0.8481, 0.4255, 0.068], ["N", 0.0241, 0.866, 0.2678], ["Si", 0.0498, 0.7595, 0.1662], ["O", 0.5284, 0.2291, 0.2924], ["Si", 0.6333, 0.8286, 0.2194], ["O", 0.0034, 0.5536, 0.5261], ["Si", 0.2088, 0.4097, 0.7097], ["O", 0.2345, 0.2007, 0.3807], ["Si", 0.7, 0.5899, 0.3234], ["Si", 0.7678, 0.3072, 0.5995], ["N", 0.719, 0.927, 0.6343], ["O", 0.2915, 0.4135, 0.0745], ["O", 0.7661, 0.6478, 0.0363], ["N", 0.1067, 0.8109, 0.5428], ["Si", 0.6063, 0.2207, 0.1779], ["Si", 0.312, 0.449, 0.94], ["O", 0.8313, 0.6121, 0.3543], ["O", 0.6843, 0.4693, 0.2461], ["O", 0.4821, 0.2457, 0.9042], ["O", 0.5652, 0.0905, 0.607], ["O", 0.4315, 0.5883, 0.1342], ["Si", 0.9877, 0.0012, 0.2082], ["O", 0.6346, 0.743, 0.505], ["O", 0.0852, 0.1009, 0.2299], ["O", 0.3283, 0.9078, 0.7828], ["O", 0.5191, 0.559, 0.6667], ["O", 0.9555, 0.0081, 0.0766], ["O", 0.5631, 0.3272, 0.0936], ["N", 0.1406, 0.9194, 0.8998], ["O", 0.1883, 0.712, 0.7374], ["O", 0.3522, 0.1443, 0.7499], ["O", 0.1842, 0.7664, 0.1262], ["O", 0.7617, 0.0725, 0.4656], ["Hf", 0.2589, 0.3626, 0.428], ["Si", 0.8087, 0.9646, 0.3836], ["Si", 0.6123, 0.8314, 0.6063], ["N", 0.19, 0.3216, 0.5966], ["O", 0.0124, 0.1795, 0.4307], ["N", 0.8353, 0.6411, 0.6617], ["O", 0.2728, 0.5762, 0.4665], ["O", 0.9793, 0.8543, 0.7527], ["O", 0.1308, 0.9943, 0.4196], ["Hf", 0.9687, 0.916, 0.9343], ["Si", 0.7079, 0.7635, 0.9892], ["Si", 0.0493, 0.8783, 0.4232], ["Si", 0.8018, 0.3852, 0.9344], ["O", 0.876, 0.0468, 0.2894], ["N", 0.9074, 0.3308, 0.5593], ["O", 0.2451, 0.5721, 0.2282], ["O", 0.4906, 0.8596, 0.1881], ["N", 0.7437, 0.2498, 0.2224], ["N", 0.1, 0.5074, 0.73], ["O", 0.6646, 0.4077, 0.9095], ["O", 0.4795, 0.8657, 0.6407], ["O", 0.6357, 0.695, 0.2592], ["O", 0.5381, 0.9391, 0.8602], ["Hf", 0.6737, 0.5964, 0.6008], ["Hf", 0.1373, 0.9007, 0.7056], ["Hf", 0.4638, 0.0229, 0.7245], ["Si", 0.2438, 0.6456, 0.3483], ["N", 0.2703, 0.3505, 0.8362], ["O", 0.9072, 0.8957, 0.4559], ["O", 0.7007, 0.9004, 0.3225], ["O", 0.2503, 0.5703, 0.909], ["N", 0.7682, 0.1769, 0.6805], ["O", 0.3606, 0.7916, 0.9618], ["Hf", 0.9904, 0.5345, 0.3511], ["Hf", 0.1433, 0.6427, 0.5719], ["O", 0.8794, 0.4746, 0.8575], ["O", 0.6313, 0.5358, 0.4359], ["Hf", 0.0516, 0.214, 0.6069], ["Si", 0.7924, 0.3841, 0.1933], ["Si", 0.7042, 0.069, 0.6012], ["Si", 0.5453, 0.3612, 0.9601], ["O", 0.8806, 0.0403, 0.8453], ["O", 0.3869, 0.4127, 0.2926], ["O", 0.4676, 0.3376, 0.7092], ["O", 0.108, 0.6709, 0.3697]]}, "structure_after_r2scan": {"lattice_angstrom": [[11.51, -0.047, -0.275], [-0.047, 11.698, 0.163], [-0.275, 0.163, 11.611]], "sites_fractional": [["Si", 0.2824, 0.9141, 0.9193], ["Hf", 0.4738, 0.783, 0.8153], ["Hf", 0.8164, 0.8037, 0.7182], ["Hf", 0.3572, 0.741, 0.1483], ["Si", 0.8648, 0.1678, 0.8015], ["O", 0.893, 0.3954, 0.2994], ["O", 0.9675, 0.78, 0.0536], ["N", 0.6957, 0.2924, 0.4699], ["Si", 0.1435, 0.6103, 0.8293], ["O", 0.3132, 0.4991, 0.6739], ["O", 0.4533, 0.46, 0.9368], ["O", 0.5879, 0.1037, 0.1151], ["Hf", 0.9174, 0.492, 0.673], ["O", 0.1071, 0.0523, 0.6469], ["O", 0.7361, 0.4318, 0.6532], ["O", 0.8211, 0.2514, 0.9006], ["O", 0.0373, 0.6444, 0.9031], ["O", 0.36, 0.0013, 0.9987], ["O", 0.004, 0.6213, 0.1855], ["Hf", 0.923, 0.5917, 0.0192], ["O", 0.6233, 0.7444, 0.7147], ["Si", 0.4384, 0.4464, 0.6414], ["Hf", 0.8434, 0.2426, 0.386], ["Hf", 0.5304, 0.9739, 0.0356], ["O", 0.5815, 0.7294, 0.9334], ["O", 0.9881, 0.2238, 0.7657], ["Si", 0.1215, 0.1212, 0.3686], ["N", 0.6839, 0.8679, 0.0843], ["O", 0.4396, 0.3921, 0.512], ["Hf", 0.558, 0.3689, 0.3858], ["O", 0.7968, 0.8135, 0.8888], ["Si", 0.3419, 0.4838, 0.1851], ["Si", 0.3847, 0.2622, 0.8091], ["O", 0.3422, 0.7364, 0.3192], ["O", 0.1148, 0.4208, 0.3688], ["N", 0.8498, 0.4263, 0.0669], ["N", 0.0262, 0.8656, 0.2685], ["Si", 0.0521, 0.7606, 0.1698], ["O", 0.5314, 0.2319, 0.2926], ["Si", 0.6357, 0.8298, 0.2153], ["O", 0.0042, 0.5616, 0.5283], ["Si", 0.2082, 0.4094, 0.7152], ["O", 0.2331, 0.2018, 0.3912], ["Si", 0.6981, 0.5881, 0.3165], ["Si", 0.7699, 0.3093, 0.5972], ["N", 0.7105, 0.9279, 0.625], ["O", 0.2916, 0.4069, 0.0789], ["O", 0.7686, 0.6493, 0.0378], ["N", 0.1106, 0.8073, 0.544], ["Si", 0.6101, 0.2212, 0.1829], ["Si", 0.3132, 0.4436, 0.9453], ["O", 0.8294, 0.614, 0.3555], ["O", 0.6847, 0.4712, 0.2396], ["O", 0.4819, 0.2415, 0.9148], ["O", 0.562, 0.0959, 0.5976], ["O", 0.4243, 0.5868, 0.1369], ["Si", 0.9874, 0.0014, 0.2073], ["O", 0.6142, 0.7451, 0.4994], ["O", 0.0817, 0.1041, 0.235], ["O", 0.3254, 0.9112, 0.7785], ["O", 0.523, 0.551, 0.6674], ["O", 0.9627, 0.0054, 0.0727], ["O", 0.5706, 0.329, 0.0964], ["N", 0.1407, 0.9185, 0.8955], ["O", 0.1926, 0.7097, 0.7404], ["O", 0.3503, 0.1422, 0.7539], ["O", 0.1871, 0.7671, 0.133], ["O", 0.7631, 0.0743, 0.4599], ["Hf", 0.2558, 0.3625, 0.437], ["Si", 0.8088, 0.9672, 0.3806], ["Si", 0.5998, 0.8335, 0.5989], ["N", 0.1907, 0.3217, 0.6035], ["O", 0.0109, 0.1773, 0.435], ["N", 0.8286, 0.6448, 0.6581], ["O", 0.2795, 0.5679, 0.469], ["O", 0.9735, 0.8575, 0.7492], ["O", 0.1333, 0.9936, 0.4232], ["Hf", 0.9697, 0.9152, 0.9325], ["Si", 0.7097, 0.766, 0.9895], ["Si", 0.0512, 0.8778, 0.424], ["Si", 0.8049, 0.3841, 0.9318], ["O", 0.8739, 0.042, 0.2815], ["N", 0.9109, 0.3348, 0.5623], ["O", 0.2374, 0.561, 0.2318], ["O", 0.4936, 0.8635, 0.18], ["N", 0.7503, 0.2514, 0.2243], ["N", 0.1008, 0.5067, 0.7331], ["O", 0.6649, 0.4015, 0.9054], ["O", 0.4688, 0.8709, 0.6336], ["O", 0.6338, 0.6955, 0.2518], ["O", 0.5395, 0.9474, 0.8526], ["Hf", 0.6658, 0.5996, 0.5935], ["Hf", 0.1343, 0.8979, 0.7048], ["Hf", 0.4598, 0.027, 0.7124], ["Si", 0.2506, 0.6373, 0.3478], ["N", 0.2692, 0.3462, 0.8428], ["O", 0.9098, 0.8978, 0.4548], ["O", 0.6979, 0.9004, 0.3222], ["O", 0.2513, 0.5653, 0.9151], ["N", 0.77, 0.1763, 0.6758], ["O", 0.3609, 0.7939, 0.9585], ["Hf", 0.9897, 0.5392, 0.3538], ["Hf", 0.1526, 0.6408, 0.5723], ["O", 0.8802, 0.4766, 0.8565], ["O", 0.6268, 0.5363, 0.4273], ["Hf", 0.0525, 0.2127, 0.6124], ["Si", 0.7923, 0.3871, 0.1919], ["Si", 0.7019, 0.0713, 0.5935], ["Si", 0.5478, 0.359, 0.962], ["O", 0.8731, 0.0383, 0.8463], ["O", 0.3855, 0.4107, 0.2988], ["O", 0.4644, 0.3338, 0.72], ["O", 0.1173, 0.6708, 0.3718]]}, "run_times": ["r²SCAN and HSE06 on the channel's crystal in our DFT code (4 atoms): 11 s on 16 vCPUs (Intel Xeon).", "melt, quench and vibrations of the glass with PET-MAD, 6 runs (113 atoms): 1,573 to 2,464 s each on 4 vCPUs (AMD EPYC, Intel Xeon).", "r²SCAN relaxation of the glass in our DFT code, 6 runs (113 atoms): 252 to 396 s each on 16 vCPUs (AMD EPYC).", "levels of the glass in our DFT code, once with HSE06 and twice with dielectric-dependent PBE0, 6 runs (113 atoms): 564 to 727 s each on 16 vCPUs (AMD EPYC, Intel Xeon).", "melt and quench of the insulator on the channel with PET-MAD, 10 runs (289 atoms): 620 to 1,483 s each on 16 vCPUs (AMD EPYC, Intel Xeon).", "r²SCAN relaxation of the stack in our DFT code, 10 runs (379 atoms): 554 to 1,099 s each on 16 vCPUs (AMD EPYC, Intel Xeon)."]}